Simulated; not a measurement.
{"formula": "LaCuSnS3", "space_group": "P2_1/m", "property": "spin–orbit splittings at the band edges", "method": {"name": "r²SCAN with spin–orbit coupling", "program": "dft", "known_error": "In our tests on 11 semiconductors with no atom heavier than tellurium, r²SCAN's split-off energies were typically 5% under the measured ones (in Carrier and Wei, arXiv:cond-mat/0403409), while its gaps are usually too narrow, and its spin splittings have had only one test against measurement (Sakano et al., arXiv:1205.3005)."}, "notes": ["The bands, and so the gap, were made self-consistent with spin–orbit coupling, with no atom moved.", "The crystal has an inversion, which with time reversal keeps every level twofold, so no band's spins are split.", "Coordinates of k are in the reciprocal axes of the conventional cell.", "The remaining notes are on the crystal's structure and ground state.", "r²SCAN puts Cu's and Ag's filled d levels too high, so such a compound's gap is typically 0.6 to 1.1 eV too narrow, and can close."], "structure": {"cell": {"a": 8.588, "b": 3.905, "c": 8.591, "beta": 94}, "sites": [["La", "2e", 0.2141, 0.25, 0.1444], ["Cu", "2e", 0.5792, 0.25, 0.0881], ["Sn", "2e", 0.1758, 0.25, 0.6376], ["S", "2e", 0.533, 0.25, 0.8117], ["S", "2e", 0.8541, 0.25, 0.1165], ["S", "2e", 0.8744, 0.25, 0.6199]], "relaxed_in": "r²SCAN", "starting_structure": "a calculated one from the Alexandria database"}, "values": {"r²SCAN_gap_without_the_coupling_eV": 1.27, "r²SCAN_gap_with_the_coupling_eV": 1.26, "valence_top_at": "Γ", "conduction_bottom_at": "near k = (0.17, 0, −0.08)", "valence_spin_splitting_meV": 0, "valence_spin_splitting_coefficient_α_eV_Å": 0, "conduction_spin_splitting_meV": 0, "conduction_spin_splitting_coefficient_α_eV_Å": 0}, "ground_state": {"method": "r²SCAN", "program": "dft", "energy_above_hull_meV_per_atom": 76, "magnetic_order": "none"}, "notes_on_the_results": {"notes": ["Without the coupling, neither edge is a threefold level that lies clear of the other bands, so no split-off energy is given."]}, "run_times": {"this_property": ["r²SCAN+SOC single point with band energies (12 atoms, 36 k-points, with a search for the band edges over many further k-points): 17 s on 16 vCPUs (AMD EPYC)."]}}